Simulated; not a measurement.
{"property": "charge levels of a point defect", "host": "silicon", "formula": "Si", "space_group": "Fd-3m", "defect": "Se on a site of Si", "symbol": "Se_Si", "method": "The defects' values and the gaps are calculated by DFT, and not measured. The main ones are the hybrid HSE06's, with r²SCAN's beside them where those were obtained. The program is the DFT code, a plane-wave PAW code, at 420 eV, with one mean-value k-point in each supercell. In every functional the cell is held at r²SCAN's lattice, and the host's sites and the distances between them are r²SCAN's. At each charge r²SCAN relaxed many starts in the small cell (sites, bonds made or broken, spins and random moves), and the best of those in the main cell. HSE06 then relaxed the best few at the charges that might be stable, with further starts where a carrier might settle on one atom. In the main cell the lowest states' energies add r²SCAN's change from that k-point to a 2×2×2 mesh. Charged cells have Kumagai and Oba's correction (Phys. Rev. B 89, 195205), by our own code, with the static permittivity. Band edges are the perfect crystal's in the same functional, a hybrid's from a coarse mesh plus r²SCAN's change to a fine one, and they aren't shifted to the measured gap. As a check of the size, r²SCAN's lowest structures were relaxed again in the large cell. There is no spin–orbit coupling, dispersion term or vibrational energy. Each run's spin is collinear and fixed. Open shells with no net spin were tried only on dangling bonds in a covalent crystal, or where some moments had turned over by themselves. Holes on separate anions were mostly tried only with parallel spins, so their net spin is undecided.", "known_error": "Against 60 measured levels of pairs, most of them in Si and none a deep one in an oxide, this method's HSE06 missed by 0.09 eV on average and by at most 0.42, so close levels or spins may be in the wrong order, and 14 of the 60 came out metastable or at or beyond a band's edge. Against 18 measured binding energies HSE06 missed by 0.21 eV on average and by at most 0.74, nearly always binding too strongly. Other functionals' values weren't checked against measurements. Levels in wide-gap oxides and nitrides are probably less sure, since they move with the share of exact exchange. The large cell moved about 95% of r²SCAN's levels and bindings by 0.09 eV or less, though it tends to move a layered host's further. Searching 61 defects again, with three times the random moves, found a lower state in HSE06 for 5 of them, by 0.2 to 0.5 eV, and at 7 of 183 stable charges.", "definitions": "Each charge has the lowest sites, shape and spin that were found for it, so a level may join states on unlike sites. Levels are thermodynamic. Stable charges, structures and unlabelled values are HSE06's. A level at or just beyond an edge is of a localised state, and may lie inside the real gap, above all where HSE06's is too narrow. Another functional's values are for the same charges, from its own valence band, and may lie outside its own gap. They're left out where no such state was obtained in it, or its lowest isn't counted. A state isn't counted if a carrier has over 30% of its weight spread on the far half of the atoms, so shallow, hydrogen-like levels are missing, and such a donor or acceptor shows as charged across the gap. Nor is one in which the host breaks down at an extreme charge, by joining its anions with more holes than the parts bring or by further atoms leaving their sites, though most that have a milder charge's shape do count, as do most pairs with v_O at +2. Such states weren't searched in full. A state's energy is its cell's less the perfect cell's, with its electrons exchanged at the valence band's top and no reservoir for its atoms. Its nearest atoms are in Å from its middle. An atom's moment is the spin in its share of the cell, which can be a neighbour's dangling bond's. A small v is a vacancy.", "notes_with_values_in_HSE06_unless_they_name_another_method": [], "band_gap_eV": {"HSE06": 1.14, "r2SCAN": 0.77}, "stable_charges_in_HSE06": [2, 1, 0], "charge_transition_levels": [{"transition": "(+2/+1)", "above_valence_band_eV": {"HSE06": 0.54, "r2SCAN": 0.22, "r2SCAN_in_the_large_cell": 0.22}, "below_conduction_band_in_HSE06_eV": 0.61}, {"transition": "(+1/0)", "above_valence_band_eV": {"HSE06": 0.9, "r2SCAN": 0.58, "r2SCAN_in_the_large_cell": 0.57}, "below_conduction_band_in_HSE06_eV": 0.24}], "states": [{"method": "HSE06, with r²SCAN's change to the finer mesh in its energy", "charge": 2, "stable_for_fermi_levels_eV": [0.0, 0.54], "net_spin_μB": 0, "structure": "One Se lies on a 4-fold site of Si, with 4 Si at 2.51 Å.", "energy_eV": {"HSE06": -4833.977}, "of_which_Kumagai_Oba_correction_eV": 0.467, "nearest_atoms": ["Se 0.00 0.00 0.00", "Si -1.45 -1.45 1.45", "Si 1.45 1.45 1.44", "Si 1.45 -1.44 -1.45", "Si -1.44 1.45 -1.45"]}, {"method": "HSE06, with r²SCAN's change to the finer mesh in its energy", "charge": 1, "stable_for_fermi_levels_eV": [0.54, 0.9], "net_spin_μB": 1, "structure": "One Se lies on a 4-fold site of Si, with 4 Si at 2.50 to 2.54 Å. Its largest moments, in μB, are 0.13 on Si, 0.13 on Si and 0.13 on Si.", "energy_eV": {"HSE06": -4833.439}, "of_which_Kumagai_Oba_correction_eV": 0.135, "nearest_atoms": ["Se 0.00 0.00 0.00", "Si -1.44 -1.44 1.44", "Si 1.46 -1.48 -1.46", "Si 1.46 1.46 1.48", "Si -1.48 1.46 -1.46"]}, {"method": "HSE06, with r²SCAN's change to the finer mesh in its energy", "charge": 0, "stable_for_fermi_levels_eV": [0.9, 1.14], "net_spin_μB": 0, "structure": "One Se lies on a 4-fold site of Si, with 4 Si at 2.50 to 2.56 Å.", "energy_eV": {"HSE06": -4832.537}, "of_which_Kumagai_Oba_correction_eV": 0, "nearest_atoms": ["Se 0.00 0.00 0.00", "Si -1.45 -1.45 1.45", "Si 1.46 -1.50 -1.46", "Si 1.46 1.46 1.50", "Si -1.51 1.46 -1.46"]}], "search": {"charges_tried": [-2, -1, 0, 1, 2, 3, 4], "r2SCAN_relaxations_in_the_small_cell": 301, "r2SCAN_relaxations_in_the_main_cell": 10, "HSE06_relaxations": 3}, "host_crystal": {"lattice": "relaxed in r²SCAN", "primitive_cell_Å": ["0.0000 2.7221 -2.7221", "-2.7221 -2.7221 0.0000", "0.0000 2.7221 2.7221"], "atoms_Å": ["Si -2.0415 0.6805 -2.0416", "Si -0.6805 2.0416 2.0416"], "static_permittivity_in_r2SCAN_xx_yy_zz": [11.7, 11.7, 11.7], "supercells": {"small": {"atoms": 64, "nearest_image_Å": 10.9}, "main": {"atoms": 216, "nearest_image_Å": 16.3, "matrix": [[-3, -6, -3], [-3, 0, 3], [-3, 0, -3]], "k_point": [0.23, -0.23, -0.25]}, "large": {"atoms": 512, "nearest_image_Å": 21.8}}}, "run_times": ["search of many r²SCAN relaxations, four at a time, in the small cell, 7 runs (64 atoms): 326 to 1,041 s each on 16 vCPUs (AMD EPYC).", "r²SCAN relaxation, in the main cell, 11 runs: 70 to 267 s each on 8 vCPUs (AMD EPYC).", "HSE06 band edges, in the primitive cell (2 atoms): 7 s on 32 vCPUs (AMD EPYC).", "r²SCAN band edges, in the primitive cell, 2 runs (2 atoms): 6 to 14 s each on 32 vCPUs (AMD EPYC).", "HSE06 relaxation, in the main cell, 4 runs: 7 to 16 s each on one H100.", "r²SCAN single point, in the main cell on 2×2×2 k-points, 7 runs: 87 to 403 s each on 16 vCPUs (AMD EPYC).", "r²SCAN single point, in the main cell, 3 runs: 53 to 111 s each on 8 vCPUs (AMD EPYC).", "r²SCAN relaxation, in the large cell: 113 s on 32 vCPUs (AMD EPYC).", "r²SCAN relaxation, in the large cell, 3 runs: 9 to 18 s each on one H100."]}